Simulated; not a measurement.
{"formula": "DyAgSe2", "space_group": "P2_12_12_1", "property": "surface energy and band edges", "of": {"face": "(0 1 0)", "termination": "Se, with Se at 0.54 Å and DyAg at 1.34 Å beneath it as cut"}, "method": {"name": "r²SCAN on a slab, with HSE06 for the band edges that are marked so", "program": "our DFT code", "known_error": "In our tests on ten faces, ionisation energies were on average 0.4 eV off in HSE06 and 0.8 in r²SCAN, and up to 1.1 and 1.7 too low (MgO), and seven faces' affinities 0.3 and 0.4 eV off on average, and up to 0.9 and 1.2; the surface energy is untested."}, "notes": ["The cut parts a slightly buckled plane of atoms, and a face that ends in the whole plane can have very different values.", "The cut breaks 10.3 Ag–Se (2.71 to 2.74 Å) and 3.4 Dy–Se (2.85 Å) bonds per nm², for the two new faces together.", "The band edges leave out the 4f levels of Dy, which may really lie in the gap and set the ionisation energy or the affinity.", "The slab is bare and stoichiometric. A learned potential (PET-OMat) chose its cut and starting positions, from which r²SCAN relaxed it, with its middle held. A reconstruction may have been missed.", "The remaining notes are on the crystal's structure and ground state.", "A real form can lie above another if it is made at high pressure or temperature. DFT can also misrank two forms, as r²SCAN puts rutile above anatase, and hcp Co above bcc.", "Dy is calculated as trivalent, with its 4f electrons held in the core, so their moment and levels are left out. Its PAW file is pslibrary's, regenerated with an added f projector that was set by agreement with VASP.", "r²SCAN puts Cu's and Ag's filled d levels too high, so such a compound's gap is typically 0.6 to 1.1 eV too narrow, and can close."], "caution": "Some of these results are doubtful; see the notes after them.", "structure": {"cell": {"a": 4.233, "b": 6.807, "c": 13.758}, "sites": [["Ag", "4a", 0.0056, 0.2061, 0.3739], ["Dy", "4a", 0.2268, 0.7058, 0.3724], ["Se", "4a", 0.2276, 0.5893, 0.7261], ["Se", "4a", 0.2328, 0.9906, 0.526]], "relaxed_in": "r²SCAN", "starting_structure": "a calculated one from the Materials Project", "slab": {"atoms": 48, "thickness_A": 20.4, "surface_cell": {"a": 4.23, "b": 13.76, "gamma": 90.0}}}, "values": {"surface_energy_J_per_m2": 0.55, "ionisation_energy_eV": 6.0, "electron_affinity_eV": 4.44, "ionisation_energy_hse06_eV": 6.32, "electron_affinity_hse06_eV": 4.31, "gap_at_face_eV": 1.57, "tensile_surface_stress_averaged_over_directions_N_per_m": -0.1, "outer_atoms_move_out_from_slab_middle_A": {"Se": 0.05}}, "ground_state": {"method": "r²SCAN", "program": "our DFT code", "energy_above_hull_meV_per_atom": 10, "magnetic_order_without_4f_moments": "none"}, "notes_on_the_results": {"notes": ["Relaxing forms new Ag–Se bonds of 2.59 Å in place of severed ones.", "It moves Ag atoms by up to 1.6 Å, so the values are of a face that has rearranged, and may no longer end as it was cut.", "The remaining notes are on the crystal's structure and ground state.", "The crystal lies 10 meV per atom above another structure of this formula, one built by analogy with a form of DyAgTe₂, in space group P-42_1m."]}, "run_times": {"this_property": ["The learned potential PET-OMat, first guess at the structure, which DFT may not use (16 atoms): 8 s on 4 vCPUs (Intel Xeon).", "The learned potential PET-OMat, screening and relaxations of candidate slabs, 3 runs (at most 128 atoms): from 76 s (1 face) to 6.2 min (13 faces) on 16 vCPUs, summing to 9.2 min.", "Our DFT code, r²SCAN relaxation in a fixed cell, 8 runs (cell with vacuum): from 16 s (16 atoms, 12 k-points, 5 steps) to 2.2 min (48 atoms, 8 k-points, 6 steps) on 16 vCPUs, summing to 7.9 min.", "Our DFT code, r²SCAN single point, 9 runs: from 26 s (16 atoms, 6 k-points, cell with vacuum) to 50 s (32 atoms, 3 k-points, cell with vacuum) on 4 vCPUs (Intel Xeon), summing to 6.0 min.", "Our DFT code, r²SCAN single point, 6 runs (cell with vacuum): from 30 s (32 atoms, 10 k-points) to 78 s (48 atoms, 10 k-points) on 16 vCPUs (Intel Xeon), summing to 5.0 min.", "Our DFT code, r²SCAN single point with band energies, 4 runs (cell with vacuum): from 45 s (32 atoms, 15 k-points, bands at 26 k-points) to 2.1 min (48 atoms, 10 k-points, bands at 21 k-points) on 16 vCPUs, summing to 5.4 min.", "Our DFT code, r²SCAN single point with band energies, 2 runs (16 atoms, bands at 1 k-point): 27 s (24 k-points) and 29 s (30 k-points) on 4 vCPUs (Intel Xeon).", "Our DFT code, HSE06 single point with band energies (16 atoms, 24 k-points, bands at 2 k-points): 2.2 min on 16 vCPUs (AMD EPYC).", "Our DFT code, HSE06 single point, 4 runs (cell with vacuum): from 2.1 min (16 atoms, 6 k-points) to 17 min (32 atoms, 3 k-points) on 16 vCPUs, summing to 39 min.", "Together these used 19 vCPU-hours.", "These runs were for 4 cuts of its faces together."]}}